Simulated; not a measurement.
{"formula": "SrV(AsO4)2", "space_group": "C2/m", "property": "refractive index and optical absorption", "method": {"name": "r²SCAN+U by independent particles, moved to HSE06's gap, without excitons, local fields, phonons or spin–orbit coupling", "program": "dft", "known_error": "We have no test on magnets, and in our tests on 54 other crystals with direct gaps over 1.2 eV, it missed the refractive index measured below the gap by 3% on average."}, "notes": ["In a magnet one shift for all transitions is crude, and those within an ion's own shell, which colour many such crystals, are missing.", "The onsets share the error of HSE06's gap. In our tests on seven magnetic oxides of Ti or V, HSE06's gap was 0.9 to 2.2 eV wider than the measured one.", "The remaining notes are on the crystal's structure and ground state.", "r²SCAN+U can choose the wrong magnetic order, or give one to a crystal that really has none.", "A U can give moments to a compound with one d electron that really has none, as it does the metal SrVO₃, and VO₂, whose ions really pair."], "caution": "Some of these results are doubtful; see the notes after them.", "values": {"refractive_index_at_long_wavelengths": 1.88, "electronic_permittivity": 3.52, "refractive_index_at_589_nm": 1.92, "refractive_index_at_589_nm_by_polarisation": {"at 4° from b": 1.88, "at 16° from c": 1.9, "at 20° from a": 1.99}, "birefringence_at_long_wavelengths": 0.091, "birefringence_at_589_nm": 0.108, "abbe_number": 23, "onset_of_direct_absorption_at_1_per_μm_eV": 3.29, "onset_above_band_gap_eV": 0.17, "onset_of_direct_absorption_at_10_per_μm_eV": 4.34, "direct_absorption_at_589_nm_per_μm": 0, "efficiency_of_an_ideal_solar_cell_0.5_μm_thick_by_direct_absorption_percent": 1.0}, "structure": {"cell": {"a": 8.063, "b": 5.452, "c": 7.413, "beta": 94.12}, "sites": [["Sr", "2a", 0, 0, 0], ["V", "2c", 0, 0, 0.5], ["As", "4i", 0.3719, 0, 0.713], ["O", "4i", 0.2291, 0, 0.5327], ["O", "4i", 0.3031, 0, 0.9177], ["O", "8j", -0.0104, 0.2435, 0.6944]], "relaxed_in": "r²SCAN+U (U = 1 eV on V)", "starting_structure": "a calculated one from the Open Quantum Materials Database"}, "ground_state": {"method": "r²SCAN+U", "program": "dft", "energy_above_hull_meV_per_atom": 30, "magnetic_order": "antiferromagnetic"}, "notes_on_the_results": {"notes": ["Every transition is moved up by 1.63 eV, which makes the least direct gap 3.27 eV, as in HSE06. The band gap in HSE06 is 3.12 eV, and without phonons nothing is absorbed between the two.", "The transition across r²SCAN+U's least direct gap is forbidden or nearly so: its Kane energy 2|p|²/m is under 0.01 eV. The first transition at that point whose mean Kane energy is 1 eV or more lies 2.31 eV higher.", "Some polarisation reaches 1 per μm at 3.27 eV, but from 3.50 to 4.00 eV none does, and only at 4.04 eV do they all. The first polarisation lies at 41° from a and the last at 31° from a, 45° apart. In between, the strongest absorption falls back to 0.00 per μm, at 3.80 eV.", "Up to 10 eV, the mean ε₂, smoothed, has peaks of 2.6 at 5.1 eV and 3.3 at 8.1 eV.", "Sunlight (AM1.5G) offers 1.3 mA/cm² above the band gap of 3.12 eV, of which a film 500 nm thick on a mirror, with no reflection at its front, absorbs 0.4 by direct transitions. With only the radiative loss of a perfect absorber with that gap, a film's efficiency would be 1.0%.", "A weaker band lies below the main absorption, and the onset at 1 per μm may be either's."]}, "run_times": {"this_property": ["HSE06 single point with band energies (24 atoms, 45 k-points, bands at 7 k-points, spin-polarised): 1.8 min on 16 vCPUs (AMD EPYC).", "r²SCAN+U single point with independent-particle optics, 2 runs (24 atoms, 128 k-points, spin-polarised): 62 s (1 k-point for the optics, 54 empty bands) and 43 min (91 empty bands) on 16 vCPUs (AMD EPYC).", "Together these used 12 vCPU-hours."]}}